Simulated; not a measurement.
{"formula": "K2BeI4", "space_group": "P2_1/m", "property": "phonon spectrum", "method": {"name": "harmonic phonons by finite displacements in r²SCAN+rVV10", "program": "Our DFT code for the forces and phonopy 4.13 for the interpolation, with our own scripts for the force constants and sums", "known_error": "In our tests of r²SCAN, 11 of 136 crystals with a measured structure had an imaginary mode, and in 7 crystals whose lowest mode was at 20i to 73i cm⁻¹, VASP's lay within 9 cm⁻¹ of it."}, "notes": ["The force constants are from frozen waves at 8 distinct wavevectors, on a superlattice that is at least 14 Å across.", "The LO–TO splitting is from Born charges and ε∞ found by perturbation theory in our DFT code with r²SCAN.", "The optical frequencies at Γ are without the shift of the longitudinal modes.", "The zone's boundary is listed only where a wave doubles the cell.", "The dispersion's lines are in the reciprocal axes of the conventional cell, and run from Γ up to the wave that doubles the primitive cell. A point with * is interpolated, which is least sure for the lowest branches, and can make a real mode imaginary. At ζ = 0 the longitudinal modes have their shift for that direction.", "A negative frequency is an imaginary one.", "Wavevectors q are in the reciprocal axes of the conventional cell.", "The values leave out spin–orbit coupling.", "The remaining notes are on the crystal's structure and ground state.", "The gap of a halide in r²SCAN+rVV10 is typically 25 to 35% too narrow, by our tests.", "With spin–orbit coupling a gap in r²SCAN+rVV10 is usually too narrow, so it needn't be nearer the real one than the gap without."], "caution": "Some of these results are doubtful; see the notes after them.", "structure": {"cell": {"a": 7.371, "b": 7.83, "c": 9.692, "beta": 109.15}, "sites": [["K", "2e", 0.1985, 0.25, 0.0401], ["K", "2e", 0.295, 0.25, 0.5837], ["Be", "2e", 0.7989, 0.25, 0.2122], ["I", "2e", 0.5859, 0.25, 0.357], ["I", "2e", 0.6281, 0.25, 0.9497], ["I", "4f", -0.0066, 0.503, 0.7269]], "relaxed_in": "r²SCAN+rVV10", "starting_structure": "a calculated one from the Alexandria database"}, "values": {"has_imaginary_modes": true, "most_imaginary_frequency_cm-1": -16, "most_imaginary_at": "Γ", "highest_frequency_cm-1": 448, "optical_frequencies_at_gamma_cm-1": [-16, 14, 31, 31, 33, 39, 47, 48, 49, 52, 59, 61, 63, 64, 72, 78, 78, 81, 84, 84, 88, 89, 90, 94, 95, 100, 103, 108, 112, 127, 129, 136, 138, 402, 412, 415, 417, 424, 426], "highest_longitudinal_frequency_at_gamma_cm-1": 448, "frequencies_at_zone_boundary_cm-1": {"q = (1/2, 0, 0)": [-10, -4, 18, 19, 35, 35, 35, 41, 42, 42, 45, 46, 49, 60, 60, 62, 64, 70, 75, 76, 77, 81, 81, 86, 89, 95, 97, 101, 103, 112, 113, 115, 126, 129, 135, 139, 400, 409, 416, 420, 431, 446], "q = (1/2, 0, 1/2)": [-9, 13, 17, 21, 27, 28, 29, 32, 38, 39, 50, 50, 55, 55, 56, 62, 71, 74, 76, 79, 82, 83, 86, 88, 89, 92, 94, 96, 102, 106, 113, 113, 125, 128, 137, 138, 398, 408, 417, 419, 431, 447], "q = (0, 0, 1/2)": [14, 19, 25, 25, 25, 26, 28, 31, 38, 41, 43, 49, 54, 57, 59, 66, 69, 74, 74, 78, 79, 82, 83, 83, 86, 91, 96, 98, 101, 105, 114, 118, 126, 132, 138, 139, 403, 413, 418, 422, 427, 434], "q = (1/2, 1/2, 0)": [16, 16, 28, 28, 35, 35, 41, 41, 44, 44, 45, 45, 56, 56, 61, 61, 72, 72, 74, 74, 84, 84, 88, 88, 91, 91, 100, 100, 107, 107, 113, 113, 127, 127, 132, 132, 400, 400, 422, 422, 432, 432], "q = (1/2, 1/2, 1/2)": [18, 18, 26, 26, 30, 30, 38, 38, 45, 45, 50, 50, 53, 53, 62, 62, 75, 75, 78, 78, 86, 86, 88, 88, 92, 92, 95, 95, 104, 104, 111, 111, 126, 126, 132, 132, 400, 400, 423, 423, 430, 430], "q = (0, 1/2, 0)": [19, 19, 24, 24, 28, 28, 31, 31, 46, 46, 53, 53, 58, 58, 60, 60, 74, 74, 77, 77, 87, 87, 88, 88, 91, 91, 99, 99, 101, 101, 109, 109, 129, 129, 132, 132, 401, 401, 418, 418, 432, 432], "q = (0, 1/2, 1/2)": [23, 23, 25, 25, 27, 27, 33, 33, 44, 44, 51, 51, 58, 58, 64, 64, 73, 73, 75, 75, 85, 85, 88, 88, 94, 94, 98, 98, 103, 103, 109, 109, 129, 129, 133, 133, 400, 400, 416, 416, 435, 435]}, "dispersion_cm-1": {"(ζ, 0, 0)": {"ζ = 0": [-16, 0, 0, 0, 14, 31, 31, 33, 39, 47, 48, 49, 52, 59, 61, 63, 64, 72, 78, 78, 81, 83, 87, 89, 90, 93, 94, 97, 100, 106, 112, 118, 127, 129, 136, 141, 402, 413, 415, 417, 424, 446], "ζ = 1/4*": [-14, 6, 14, 21, 24, 26, 34, 37, 41, 46, 47, 49, 51, 58, 59, 64, 64, 71, 77, 78, 79, 81, 85, 85, 89, 94, 96, 100, 103, 106, 113, 117, 126, 129, 135, 140, 401, 411, 415, 419, 428, 446], "ζ = 1/2": [-10, -4, 18, 19, 35, 35, 35, 41, 42, 42, 45, 46, 49, 60, 60, 62, 64, 70, 75, 76, 77, 81, 81, 86, 89, 95, 97, 101, 103, 112, 113, 115, 126, 129, 135, 139, 400, 409, 416, 420, 431, 446]}, "(0, ζ, 0)": {"ζ = 0": [0, 0, 0, 14, 23, 31, 32, 33, 39, 47, 48, 49, 52, 59, 61, 63, 64, 72, 78, 81, 82, 84, 88, 89, 90, 94, 95, 100, 100, 103, 108, 112, 127, 129, 136, 138, 402, 412, 417, 424, 426, 436], "ζ = 1/4*": [8, 14, 20, 20, 27, 29, 31, 35, 41, 46, 48, 53, 54, 58, 61, 62, 67, 74, 78, 81, 82, 85, 87, 90, 91, 92, 96, 100, 100, 103, 108, 111, 127, 129, 134, 136, 401, 407, 420, 420, 426, 436], "ζ = 1/2": [19, 19, 24, 24, 28, 28, 31, 31, 46, 46, 53, 53, 58, 58, 60, 60, 74, 74, 77, 77, 87, 87, 88, 88, 91, 91, 99, 99, 101, 101, 109, 109, 129, 129, 132, 132, 401, 401, 418, 418, 432, 432]}, "(0, 0, ζ)": {"ζ = 0": [-16, 0, 0, 0, 14, 31, 31, 33, 39, 47, 48, 49, 52, 59, 61, 63, 64, 72, 78, 78, 81, 83, 85, 88, 89, 90, 94, 95, 100, 105, 112, 121, 127, 132, 136, 140, 402, 415, 417, 424, 426, 435], "ζ = 1/4*": [-9, 12, 13, 18, 22, 28, 31, 35, 38, 40, 46, 49, 53, 59, 60, 65, 66, 75, 77, 77, 81, 83, 83, 84, 88, 92, 95, 97, 100, 106, 113, 120, 127, 132, 137, 140, 403, 414, 417, 423, 426, 435], "ζ = 1/2": [14, 19, 25, 25, 25, 26, 28, 31, 38, 41, 43, 49, 54, 57, 59, 66, 69, 74, 74, 78, 79, 82, 83, 83, 86, 91, 96, 98, 101, 105, 114, 118, 126, 132, 138, 139, 403, 413, 418, 422, 427, 434]}}, "density_of_states": {"bin_width_cm-1": 25, "percent_of_modes": [8, 19, 15, 23, 10, 9, 0, 0, 0, 0, 0, 0, 0, 0, 0, 2, 8, 5], "percent_imaginary": 0.4}, "mean_frequency_cm-1": null, "zero_point_energy_meV_per_atom": null, "vibrational_entropy_J_per_K_mol_atoms": null, "isochoric_heat_capacity_J_per_K_mol_atoms": null}, "ground_state": {"method": "r²SCAN+rVV10", "program": "our DFT code", "energy_above_hull_meV_per_atom": 0, "magnetic_order": "none"}, "notes_on_the_results": {"notes": ["There are imaginary modes at 3 of the 8 wavevectors that were calculated. The lowest calculated mode is 16i cm⁻¹ at Γ. It has 74% of its kinetic energy on I and 26% on K. K moves furthest. So the crystal would probably distort at 0 K, unless zero-point motion prevents it. Heat can make such a structure stable, which harmonic phonons can't show.", "The sums over the modes don't count as values, since they need every mode to be real. With every imaginary mode, which is 0.4% of all, taken as a real one of the same size, the sums over the zone give a mean frequency of 121 cm⁻¹, a zero-point energy of 22.6 meV per atom, and at 298 K an entropy of 49.2 and a heat capacity of 23.7 J/(K·mol of atoms). The lowest gap in the spectrum runs from 141 to 397 cm⁻¹."]}, "run_times": {"this_property": ["Our DFT code, r²SCAN+rVV10 single point (14 atoms, 32 k-points): 47 s on 4 vCPUs (Intel Xeon).", "Our DFT code, r²SCAN+rVV10 single point, 109 runs: from 8 s (14 atoms, 32 k-points) to 62 s (28 atoms, 16 k-points) on 16 vCPUs (Intel Xeon), summing to 48 min.", "Our DFT code, r²SCAN DFPT permittivity and Born charges with their ground state (14 atoms, 3×3×3 k-mesh, further k-points of its own for the field's response): 57 s on 16 vCPUs (Intel Xeon).", "phonopy, phonon spectrum and thermal properties from given force constants (14 atoms): 6 s on 4 vCPUs (Intel Xeon).", "phonopy, phonon density of states from given force constants (14 atoms): 1 s on 4 vCPUs (Intel Xeon).", "phonopy, phonon dispersion from given force constants (14 atoms): 1 s on 4 vCPUs (Intel Xeon).", "Together these used 13 vCPU-hours."]}}